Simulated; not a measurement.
{"formula": "Ag2MgSnSe4", "space_group": "I-4", "property": "Bader charges", "method": {"name": "r²SCAN+rVV10, with Bader's analysis of the density", "program": "our DFT code", "known_error": "In our tests on over 100 crystals, our DFT code's and VASP's mean charges of an element differed by 0.01 e in the median, and by about 0.3 e at most, in perchlorates, where our DFT code's match a calculation with all the electrons."}, "notes": ["A Bader charge is not an oxidation state: in a salt it's usually smaller, and in an alloy it also counts how the atoms share the space.", "Our own script averages the atoms' charges, and gives any maximum of the density on a bond between two like atoms of a non-metal or metalloid to those atoms.", "The values leave out spin–orbit coupling.", "The remaining notes are on the crystal's structure and ground state.", "r²SCAN+rVV10 puts Cu's and Ag's filled d levels too high, so such a compound's gap is typically 0.6 to 1.1 eV too narrow, and can close."], "structure": {"cell": {"a": 6.074, "c": 11.695}, "sites": [["Ag", "2a", 0, 0, 0], ["Ag", "2c", 0, 0.5, 0.25], ["Mg", "2b", 0, 0, 0.5], ["Sn", "2d", 0, 0.5, 0.75], ["Se", "8g", 0.2378, 0.2527, 0.6245]], "relaxed_in": "r²SCAN+rVV10", "starting_structure": "a calculated one from the Alexandria database"}, "values": {"mean_charges_e": {"Ag": 0.33, "Mg": 1.64, "Sn": 1.3, "Se": -0.9}, "mean_basin_volumes_Å3": {"Ag": 23.8, "Mg": 6.9, "Sn": 21.4, "Se": 34.9}}, "ground_state": {"method": "r²SCAN+rVV10", "program": "our DFT code", "energy_above_hull_meV_per_atom": 19, "magnetic_order": "none"}, "run_times": {"this_property": ["Our DFT code, r²SCAN+rVV10 single point with Bader charges (8 atoms, 200 k-points): 43 s on 4 vCPUs (Intel Xeon)."]}}